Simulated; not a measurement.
{"formula": "Sc5Mg2Pt2In", "space_group": "P4/mbm", "property": "plasma frequency and Fermi velocity", "method": {"name": "r²SCAN", "program": "The DFT code and BoltzTraP2 26.3.1", "known_error": "In our tests on 28 metals, its plasma frequencies missed the measured ones by 13% in the median and were mostly too high, most of all in the magnets Fe and FeSn, at 1.7 and 2.6 times the measured."}, "notes": ["BoltzTraP2 interpolated the bands from 340 irreducible k-points. The sums over the Fermi surface are at 300 K, without spin–orbit coupling. The plasma frequency is Drude's, unscreened. All electrons are taken to have one mean free path λ, which isn't calculated. Correlations that make electrons heavier are left out."], "values": {"plasma_frequency_eV": 2.68, "rms_fermi_velocity_1e5_m_per_s": 2.95, "resistivity_times_mean_free_path_1e-16_ohm_m2": 23.0, "lowest_plasma_frequency_eV": 2.03, "highest_plasma_frequency_eV": 3.65, "resistivity_times_mean_free_path_along_best_axis_1e-16_ohm_m2": 14.9, "resistivity_times_mean_free_path_along_worst_axis_1e-16_ohm_m2": 31.7}, "structure": {"cell": {"a": 11.409, "c": 3.458}, "sites": [["Sc", "2c", 0, 0.5, 0.5], ["Sc", "8j", 0.0699, 0.2065, 0.5], ["Mg", "4g", 0.1742, 0.6742, 0], ["Pt", "4g", 0.3717, 0.8717, 0], ["In", "2a", 0, 0, 0]], "relaxed_in": "r²SCAN", "starting_structure": "a calculated one from the Alexandria database"}, "ground_state": {"method": "r²SCAN", "program": "dft", "energy_above_hull_meV_per_atom": 65, "magnetic_order": "none"}, "notes_on_the_results": {"notes": ["The plasma frequency is 2.03 eV in the ab plane and 3.65 along c, with a root mean square of 2.68. On their own k-mesh, these sums have 0.71 states per eV and atom at the Fermi level.", "The resistivity times λ is 31.7 × 10⁻¹⁶ Ω m² in the ab plane and 14.9 along c, with a harmonic mean of 23.0."]}, "run_times": {"this_property": ["r²SCAN single point with band energies, 7 runs (20 atoms, 108 k-points): from 19 s (bands at 144 k-points) to 87 s (bands at 340 k-points) on 16 vCPUs, summing to 6.0 min.", "BoltzTraP2, band interpolation and Boltzmann transport, 4 runs (20 atoms, 13 bands): from 3 s (30 irreducible k-points) to 4 s (340 irreducible k-points) on 4 vCPUs (Intel Xeon), summing to 14 s.", "Together these used 97 vCPU-minutes."]}}